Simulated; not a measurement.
{"formula": "Sr2FeIr2", "space_group": "Immm", "property": "magnetocrystalline anisotropy and orbital moments", "method": {"name": "r²SCAN with spin–orbit coupling, in the projected form, by second variation, summed by tetrahedra, without the spins' canting", "program": "dft", "known_error": "On 20 ferromagnetic metals in our tests, given their measured structures and orders, it had the measured easy direction for 16 and the anisotropy constant within a factor of two for 10, but another order can reverse its sign. r²SCAN has no unique form for spins that can tilt. On 60 random magnets with small cells, in the DFT code but with smearing, older PAW data and coarser k-meshes, the spin–orbit part in its multicollinear form, which we trust less, differed from the projected form's by a median of 21%, and had the other sign for 6."}, "notes": ["With so heavy an element, second variation can be a third off a self-consistent result.", "The anisotropy is for 0 K, and includes the dipolar energy. We haven't tested the orbital moments against measurements.", "The remaining notes are on the crystal's structure and ground state.", "r²SCAN puts the magnetic metals Cr, Fe and Co too low in energy beside many of their compounds, so one that has been made can seem unstable, most of all where that element is among its competing phases.", "r²SCAN can give a metal moments that are too large, or that the real one lacks, and can choose the wrong order."], "values": {"anisotropy_constant_MJ_per_m3": 2.68, "anisotropy_energy_meV_per_magnetic_atom": 1.9, "easy_axis": "c", "hard_axis": "[−0.36 1 0]", "direction_is_clear_of_the_k_point_error": true, "orbital_moments_μB": {"spins along c": {"Fe": 0.086, "Ir": 0.031}, "spins along [1 0.22 0]": {"Fe": 0.076, "Ir": 0.074}}}, "structure": {"cell": {"a": 4.26, "b": 5.377, "c": 9.751}, "sites": [["Sr", "4i", 0, 0, 0.3007], ["Fe", "2b", 0, 0.5, 0.5], ["Ir", "4g", 0, 0.2595, 0]], "relaxed_in": "r²SCAN", "starting_structure": "a calculated one from the Alexandria database"}, "ground_state": {"method": "r²SCAN", "program": "dft", "energy_above_hull_meV_per_atom": 77, "magnetic_order": "ferrimagnetic"}, "notes_on_the_results": {"notes": ["In the calculated order, spins are opposed in all of the Fe–Fe pairs at 4.26 Å and in all at 5.38 Å. The real crystal's pattern can be another.", "Spin–orbit coupling is added to the collinear state by second variation. In r²SCAN the spin moments within atomic spheres are Fe ±3.04, Ir 0.19 μB.", "The easiest direction is c. Spins along [1 0.22 0] cost 1.87 meV per magnetic atom more, and along [−0.36 1 0], the hardest, 2.73. The barrier between the first two is K = 2.68 MJ/m³, to within about 0.11 from the k-points and how they are summed. The order has less symmetry than the crystal, and these directions are for one of its domains.", "In meV per magnetic atom, the energy along [1 0.22 0] less that along c is made of +1.86 from spin–orbit coupling in second variation with smearing, −0.01 from removing the smearing and +0.02 from the dipolar fields between the atoms (without a sample's shape). Half the change in each element's spin–orbit energy is Sr +0.00, Fe +0.04, Ir +1.30. That splits what two elements cause together equally between them, and would add up to the first part if second order were exact.", "Orbital moments are means over a site's atoms, projected on orthogonalised (Löwdin) atomic orbitals, in second variation, and positive where parallel to the atom's spin.", "The dipolar part is summed over the spin density of the run without spin–orbit coupling. It leaves out each atom's field on itself, taking an atom to be all the points that lie nearest to it.", "In its projected form, r²SCAN sees the spin density only along the direction that is being tested, so a tilt of the spins away from that direction has no exchange field. Symmetry lets the spins cant when they lie along some of these directions. The projected form leaves out the energy of that canting, which can exceed the whole anisotropy, and reverse its sign.", "The finest k-mesh has 1,536 points. The directions' energies are summed on it by tetrahedra, which have no smearing but converge more slowly with the k-mesh. The density, the spin and orbital moments and the elements' shares have a Gaussian smearing of 0.1 eV. The PAW data and the cutoff, of 627 eV, are the defaults of the DFT code."]}, "run_times": {"this_property": ["r²SCAN single point (10 atoms, 192 k-points, spin-polarised): 75 s on 8 vCPUs (Intel Xeon).", "NumPy and SciPy, dipolar sum over the spin density: 8 s on 8 vCPUs (Intel Xeon).", "r²SCAN single point with force-theorem magnetic anisotropy, continued from the converged state (10 atoms, 192 k-points, 1,536-point k-mesh for the non-self-consistent bands, spin-polarised): 11 min on 8 vCPUs (Intel Xeon).", "Together these used 1.7 vCPU-hours."]}}